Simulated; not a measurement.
{"formula": "Nd10OSe14", "space_group": "I4_1/acd", "property": "relaxed structure and ground state", "method": {"name": "r²SCAN+rVV10", "program": "our DFT code", "in_general": "The crystal is relaxed with density functional theory in our DFT code, a plane-wave PAW code, using r²SCAN+rVV10, with spin. That is r²SCAN, a meta-GGA functional, with the nonlocal rVV10 term for dispersion forces. DFT starts from a learned potential's guess (PET-MAD or PET-OMat) where that lies near the starting structure, and from the starting structure too where the guess goes far. A few collinear magnetic orders are tried wherever a moment survives, and the relaxation keeps the starting symmetry unless such an order lowers it. All this is at 0 K, for perfectly ordered crystals, without zero-point energy, spin–orbit coupling or a Hubbard U.", "caveats": ["Holding 4f in the core leaves false steps in formation energy. Beyond La's own error against measurement, our sesquioxides in plain r²SCAN are bound too weakly by 0.4 eV for each Pr, 0.25 for Nd and 0.1 for Sm, and too strongly by up to 0.1 for Tb to Er and 0.2 for Tm.", "The steps are smaller in alloys. The energy above competing phases mostly cancels these steps. A frozen 4f shell overstates the lanthanides' contraction. In our r²SCAN tests against measured cells, insulators' volumes were typically 2% too large with Pr or Nd and 1 to 2% too small with Dy to Tm, against 0.5% too large with Y, La or Lu.", "Our PAW files hold the 4f electrons of Nd in the core, as those of a trivalent ion, so its 4f moments and levels are left out unless a method treats that shell by name."]}, "notes": ["Nd is calculated as trivalent, with its 4f electrons held in the core, so their moment and levels are left out. Its PAW file is pslibrary's, regenerated by Quantum ESPRESSO 7.5's atomic code with an added f projector that was set by agreement with VASP.", "Holding 4f in the core leaves false steps in formation energy. Beyond La's own error against measurement, our sesquioxides in plain r²SCAN are bound too weakly by 0.4 eV for each Pr, 0.25 for Nd and 0.1 for Sm, and too strongly by up to 0.1 for Tb to Er and 0.2 for Tm. Gd's and Lu's, with 4f in the valence, are 0.15 and 0.2 too weak on that scale. The steps are smaller in alloys. The energy above competing phases mostly cancels these steps. A frozen 4f shell overstates the lanthanides' contraction. In our r²SCAN tests against measured cells, insulators' volumes were typically 2% too large with Pr or Nd and 1 to 2% too small with Dy to Tm, against 0.5% too large with Y, La or Lu."], "values": {"volume_Å3_per_atom": 25.34, "density_g_per_cm3": 6.72, "formation_energy_eV_per_atom": -2.323, "band_gap_eV": 1.72, "least_direct_gap_eV": 1.75, "magnetic_order_without_4f_moments": "none"}, "structure": {"origin_choice": 2, "cell": {"a": 15.652, "c": 20.69}, "sites": [["Nd", "16f", 0.1336, 0.3836, 0.125], ["Nd", "32g", 0.0048, 0.1209, 0.8097], ["Nd", "32g", 0.1298, 0.0271, 0.0474], ["O", "8a", 0, 0.25, 0.375], ["Se", "16e", 0.3541, 0, 0.25], ["Se", "32g", 0.0225, 0.1185, 0.5024], ["Se", "32g", 0.0386, 0.0705, 0.1717], ["Se", "32g", 0.1566, 0.0713, 0.9071]], "relaxed_in": "r²SCAN+rVV10", "starting_structure": "a measured one from the Crystallography Open Database", "before_relaxation": {"space_group": "I4_1/acd", "origin_choice": 2, "cell": {"a": 15.598, "c": 20.629}, "sites": [["Nd", "16f", 0.1338, 0.3838, 0.125], ["Nd", "32g", 0.0046, 0.1208, 0.8093], ["Nd", "32g", 0.1296, 0.0269, 0.0474], ["O", "8a", 0, 0.25, 0.375], ["Se", "16e", 0.354, 0, 0.25], ["Se", "32g", 0.0225, 0.1188, 0.5024], ["Se", "32g", 0.0388, 0.0706, 0.1716], ["Se", "32g", 0.157, 0.0711, 0.9073]]}}, "measured": ["The calculation began from the structure of COD 1508489 (Weber et al., Crystals, 2012, doi:10.3390/cryst2031136)."], "notes_on_the_results": {"notes": ["Relaxed Nd₁₀OSe₁₄: space group I4_1/acd, 100 atoms in the primitive cell, 25.34 Å³ per atom, 6.72 g/cm³", "Neighbours: Nd1 has 8 Se at 2.95 to 3.17 Å. Nd2 has 1 O at 2.43 Å and 7 Se at 2.89 to 3.44 Å [1 more Se at 4.01 Å]. Nd3 has 8 Se (7 at 2.93 to 3.06 and 1 at 3.54 Å) and 1 Nd at 3.82 Å. O has 4 Nd at 2.43 Å. Se1 has 6 Nd (2 at 2.95, 2 at 3.16 and 2 at 3.17 Å). Se2 has 5 Nd at 2.89 to 3.44 Å. Se3 has 5 Nd at 2.95 to 3.10 Å. Se4 has 6 Nd at 2.98 to 3.54 Å.", "Formation energy: −2.323 eV per atom, from double hcp Nd (space group P6_3/mmc), O₂ molecules and trigonal Se (space group P3_121).", "Magnetism: no moments survive from a start with parallel spins. Nd's 4f moment is left out, since its 4f electrons are held in the core.", "Band gap (r²SCAN+rVV10): 1.72 eV, indirect, from Γ to a point near k = (0, 0, 0.33). At their nearest, the two edges' k-points lie 0.10 Å⁻¹ apart. The least direct gap is 1.75 eV, at Γ. Here k is in the reciprocal axes of the conventional cell."]}, "run_times": {"this_calculation": ["The learned potential PET-OMat, first guess at the structure, which DFT may not use (100 atoms): 11 s on 4 vCPUs (AMD EPYC).", "Our DFT code, r²SCAN+rVV10 single point, 2 runs (100 atoms): 56 s (16 k-points) and 59 s (4 k-points, spin-polarised) on 16 vCPUs (AMD EPYC).", "Our DFT code, r²SCAN+rVV10 relaxation (100 atoms, 4 k-points, 6 steps): 64 s on 16 vCPUs (AMD EPYC).", "Our DFT code, r²SCAN+rVV10 single point with band energies, 2 runs (100 atoms, 4 k-points): 76 s (bands at 14 k-points) and 3.1 min (bands at 25 k-points) on 16 vCPUs (AMD EPYC).", "Together these used 2.0 vCPU-hours."]}}